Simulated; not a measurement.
{"formula": "MgAl2SnO6", "space_group": "R3", "property": "spin–orbit splittings at the band edges", "method": {"name": "r²SCAN with spin–orbit coupling", "program": "dft", "known_error": "In our tests on 11 semiconductors with no atom heavier than tellurium, r²SCAN's split-off energies were typically 5% under the measured ones (in Carrier and Wei, arXiv:cond-mat/0403409), while its gaps are usually too narrow, and its spin splittings have had only one test against measurement (Sakano et al., arXiv:1205.3005)."}, "notes": ["The bands, and so the gap, were made self-consistent with spin–orbit coupling, with no atom moved.", "Coordinates of k are in the reciprocal axes of the conventional cell.", "The remaining notes are on the crystal's structure and ground state.", "The gap in r²SCAN is typically 20 to 30% too narrow, by our tests."], "values": {"r²SCAN_gap_without_the_coupling_eV": 4.13, "r²SCAN_gap_with_the_coupling_eV": 4.13, "valence_top_at": "near k = (0.14, 0.13, 0.05)", "conduction_bottom_at": "Γ", "valence_spin_splitting_meV": 7, "conduction_spin_splitting_meV": 0, "conduction_spin_splitting_coefficient_α_eV_Å": "under 0.05"}, "structure": {"cell": {"a": 5.011, "c": 13.394}, "sites": [["Mg", "3a", 0, 0, 0], ["Al", "3a", 0, 0, 0.2129], ["Al", "3a", 0, 0, 0.7097], ["Sn", "3a", 0, 0, 0.5016], ["O", "9b", 0.049, 0.3479, 0.7794], ["O", "9b", 0.0532, 0.704, 0.279]], "relaxed_in": "r²SCAN", "starting_structure": "a calculated one from the Alexandria database"}, "ground_state": {"method": "r²SCAN", "program": "dft", "energy_above_hull_meV_per_atom": 69, "magnetic_order": "none"}, "notes_on_the_results": {"notes": ["Without the coupling, neither edge is a threefold level that lies clear of the other bands, so no split-off energy is given.", "Spins at the valence edge: the band's two branches lie 7.0 meV apart. The edge is a valley away from the k-points at which time reversal makes them meet, so it has no linear coefficient. Of such points the band comes nearest to the edge at Γ, 62 meV lower, near which its branches part by 2αk, with α of 0.14 eV Å along [0 0 1] and next to nothing across it.", "Spins at the conduction edge: the band's two branches lie within 1 meV of each other. Near Γ they have no splitting that is linear in k, or one with a coefficient under 0.05 eV Å. The fit gives about 0.031, which is too small to be resolved here."]}, "run_times": {"this_property": ["r²SCAN+SOC single point with band energies (10 atoms, 98 k-points, with a search for the band edges over many further k-points): 13 s on 16 vCPUs (AMD EPYC)."]}}